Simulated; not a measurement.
{"formula": "Y6Mg23Sn", "space_group": "Fm-3m", "property": "optical response and colour of a metal", "method": {"name": "r²SCAN", "program": "dft", "known_error": "In our tests on 21 metals, its reflectance near 633 nm missed the measured one by 4 percentage points in the median, but by 19 to 28 in copper, TiN and AuAl₂, and in an earlier test by 38 in VN."}, "notes": ["The spectrum is that of independent particles, without local fields or spin–orbit coupling. The free electrons' damping isn't calculated, but taken as 0.1 eV. The transitions between bands are smeared by 0.1 eV, and their lifetimes, which would smooth peaks and dips, are left out.", "A reflectance is a flat surface's at normal incidence, and the colour is that of its mirror reflection in daylight. They and ε are means over polarisations. The film is free-standing and has that mean ε, and the sunlight is AM1.5G. The sphere is far smaller than the wavelength, and a value for a range is a mean over photon energy. The dip is the lowest clear local minimum from 390 to 750 nm, and its place is only rough.", "The lowest plasmon is taken as the first energy at which ε₁ rises through zero with an ε₂ under 2, or under 5 if that zero is sharp. The strongest peak of energy loss can lie far higher. Over 8 eV ε₁ often grazes zero, so the plasmon can be many eV wide, and another zero could have counted. Its energy hasn't been tested against measurement."], "values": {"unscreened_plasma_energy_of_free_electrons_eV": 2.56, "lowest_plasmon_eV": 11.35, "interband_onset_eV": null, "reflectance_percent": {"450 nm": 67, "550 nm": 66, "633 nm": 62, "650 nm": 61}, "permittivity_at_633_nm": {"ε1": -7.3, "ε2": 22}, "dip_in_reflectance": {"wavelength_nm": 670, "reflectance_percent": 60}, "interband_ε2": {"0.5 eV": 116, "0.75 eV": 75, "1 eV": 52, "1.25 eV": 38, "1.5 eV": 19, "2 eV": 22, "3 eV": 8.8, "5 eV": 3.0}, "plasmonic_quality_−ε1/ε2_at_633_nm": 0.33, "colour_CIELAB": {"L*": 85, "a*": -1, "b*": -1, "C*": 2}, "sunlight_absorbed_by_an_opaque_piece_percent": 31, "daylight_through_a_10_nm_film_percent": 22, "absorption_of_a_small_sphere_in_water_um2_per_um3": {"400 to 700 nm": 16, "700 to 1350 nm": 4.5}, "mean_interband_ε2_from_800_to_2500_nm": 56}, "structure": {"cell": {"a": 14.36}, "sites": [["Y", "24e", 0.2887, 0, 0], ["Mg", "4a", 0, 0, 0], ["Mg", "24d", 0, 0.25, 0.25], ["Mg", "32f", 0.1221, 0.1221, 0.1221], ["Mg", "32f", 0.3327, 0.3327, 0.3327], ["Sn", "4b", 0.5, 0.5, 0.5]], "relaxed_in": "r²SCAN", "starting_structure": "a guess, made by putting other elements into another crystal's structure, and relaxing or resizing it with learned potentials"}, "ground_state": {"method": "r²SCAN", "program": "dft", "energy_above_hull_meV_per_atom": 0, "magnetic_order": "none"}, "notes_on_the_results": {"notes": ["The mean ε₁ first rises through zero at 0.23 eV, but with an ε₂ of 213 that is too damped to count as a plasmon. The lowest zero that is sharp, or has little loss, is the plasmon at 11.35 eV.", "The mean ε₂ of the transitions between bands is already over 1 at 0.3 eV, the lowest energy that is looked at, so no onset is given. A clear window, in which it stays under 1 just above the plasmon, is looked for only where the plasmon lies under 5 eV.", "The absorption of a small sphere of it in water has no strong, clear peak between 0.5 and 5 eV, but rises to 177 μm² per μm³ by 5 eV. The sphere's plasmon needs ε₁ near −3.5 and a small ε₂."]}, "run_times": {"this_property": ["r²SCAN single point with independent-particle optics (30 atoms, 5×5×5 k-mesh, 391 bands, k·p interpolation between the k-points): 59 s on 16 vCPUs (AMD EPYC)."]}}